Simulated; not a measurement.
{"formula": "Pt3O4", "space_group": "Pm-3n", "property": "plasma frequency and Fermi velocity", "method": {"name": "r²SCAN", "program": "The DFT code and BoltzTraP2 26.3.1", "known_error": "In our tests on 28 metals, its plasma frequencies missed the measured ones by 13% in the median and were mostly too high, most of all in the magnets Fe and FeSn, at 1.7 and 2.6 times the measured."}, "notes": ["BoltzTraP2 interpolated the bands from 330 irreducible k-points. The sums over the Fermi surface are at 300 K, without spin–orbit coupling. The plasma frequency is Drude's, unscreened. All electrons are taken to have one mean free path λ, which isn't calculated. Correlations that make electrons heavier are left out."], "structure": {"cell": {"a": 5.594}, "sites": [["Pt", "6c", 0.25, 0, 0.5], ["O", "8e", 0.25, 0.25, 0.25]], "relaxed_in": "r²SCAN", "starting_structure": "a measured one from the Crystallography Open Database"}, "values": {"plasma_frequency_eV": 3.36, "rms_fermi_velocity_1e5_m_per_s": 3.01, "resistivity_times_mean_free_path_1e-16_ohm_m2": 16.6}, "ground_state": {"method": "r²SCAN", "program": "dft", "energy_above_hull_meV_per_atom": 0, "magnetic_order": "none"}, "run_times": {"this_property": ["r²SCAN single point with band energies, 2 runs (14 atoms, 256 k-points): 15 s (bands at 28 k-points) and 23 s (bands at 60 k-points) on 4 vCPUs (Intel Xeon).", "r²SCAN single point with band energies, 5 runs (14 atoms, 256 k-points): from 7 s (bands at 140 k-points) to 21 s (bands at 320 k-points) on 16 vCPUs, summing to 65 s.", "BoltzTraP2, band interpolation and Boltzmann transport, 4 runs (14 atoms, 10 bands): from 8 s (28 irreducible k-points) to 15 s (330 irreducible k-points) on 4 vCPUs (Intel Xeon), summing to 44 s.", "Together these used 23 vCPU-minutes."]}}